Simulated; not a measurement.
{"property": "hyperfine couplings of a paramagnetic defect, as ESR and ENDOR would see them", "host": "orthorhombic Si₂N₂O", "formula": "Si2N2O", "defect": "N on a site of O next to a vacancy of O", "symbol": "N_O–v_O", "charge": 2, "spin_S": "1/2", "method": "Every coupling is calculated by DFT, and not measured, in the plane-wave PAW program VASP 6.6.1 (a patched build), with the tensors as in Szász, Hornos, Marsman and Gali (Phys. Rev. B 88, 075202). Each is under its method's name: the screened hybrid HSE06; DD-PBE0, an unscreened hybrid with a share of 1/ε∞ = 0.311 of exact exchange (with ε∞ from r²SCAN in our DFT code); the meta-GGA r²SCAN; or the GGA PBEsol. With less exact exchange a trapped carrier tends to spread further. The cell has 160 sites, on r²SCAN's lattice from our DFT code, with the Γ point alone, a cutoff of 400 eV and the PAW files N, O and Si_GW. The starting structure and the spin came from an earlier search over sites, shapes and spins, in r²SCAN and HSE06 in our DFT code. HSE06 relaxed it at that spin, aiming at forces under 0.05 eV/Å. Each method was then made self-consistent at that one structure and spin, from HSE06's orbitals. The contact term includes VASP's perturbative term for the core's polarisation at N and O, which VASP finds with a GGA's potential in every method. It leaves out the frozen core's polarisation at Si. The calculation is scalar-relativistic, with no spin–orbit coupling, and so has no g shift and no orbital term. It has no vibrations either. Nuclear spins, moments and abundances are from EasySpin's table, after Stone (IAEA INDC(NDS)-0658 and 0650).", "lab_check": "For nuclei other than transition-metal guests' own, the method passed its check against 73 measured couplings of 45 centres: HSE06's median error in a coupling's size was 7%, with 65 within 30%. DD-PBE0's was 7%, r²SCAN's 10% and PBEsol's 19%. HSE06's median error in 16 measured quadrupole couplings' sizes was 8%, and 58 of 71 centres had the point group of their source's model. Signs weren't checked, and many of the measured values were read from abstracts or from others' tables. Another 8 measured centres have no finished calculation.", "known_error": "In tests in HSE06 on a few centres, the largest coupling of the atom with the most spin changed by up to 7% in a cell twice as large (5 centres, in SiC, AlN, Si₃N₄ and HfO₂), by up to 3% with a higher cutoff and finer grids (9 centres), and by under 1% when relaxed further (10). In the first two of those tests, weaker couplings changed by up to 11% and 6%. All of those were at the Γ point. For five more centres in smaller cells of InGaZnO₄, In₂O₃ and ZnO, three of them at a mean-value point, the higher cutoff and finer grids changed none by over 4%. In narrower gaps the spin reaches further, and the errors are larger: for Se⁺ in Si, in PBEsol, 512 sites on a mesh changed the nearest Si's coupling by about 20%, and a weaker one by over a factor of two. Each PAW file was tested on a few small radicals or free ions, against all-electron X2C in PySCF in the same functional, with the coupling's operator by our own code. Each isotope below has VASP's error in a for the worst test with s-like spin, and for the worst with pure p or d spin, whose a comes from polarisation alone, where there was such a test. Those errors are percentages of the all-electron HSE06 value, and a positive one lies on the side away from zero. With p or d spin, much of r²SCAN's and PBEsol's difference from HSE06 in a is this error in the core's treatment, so b and the atoms' spins compare the functionals more fairly. The field gradients weren't tested in that way. Quadrupole couplings of B, Zn, Ga, Ge and In may be somewhat off. Searching 61 defects again, with three times the random moves, found a lower state at 7 of their 183 stable charges (4%).", "definitions": "Couplings are for H = S·A·I, with the state's whole spin S, and include the sign of the isotope's magnetic moment. The isotropic part a is the contact term. The axial part b is half of the dipolar principal value of largest size, so an axial tensor has a + 2b along its axis and a − b across it. At g = 2, 28.0 MHz splits a line by 1 mT. Vzz is the electric field gradient's principal value of largest size, and η is |Vxx − Vyy|/|Vzz|. In the methods other than HSE06, b and Vzz are from the principal values whose axes lie nearest to HSE06's. An atom's spin is the net spin, in electrons, of all the space that is nearer to it than to any other atom, so a vacancy's is shared among its neighbours. The parts by angular momentum are those within its PAW sphere, which misses much of a diffuse orbital and can take in some of a neighbour's. Places are in Å from the defect's middle. They and the axes are in the Cartesian frame of the primitive cell below. A small v is a vacancy.", "structure_in_HSE06": {"in_words": "One N lies on a 2-fold site of O, with 2 Si at 1.68 Å. A 2-fold site of O is empty, 3.34 Å from the N. A host's atom between the sites, with an empty site beside it, has sometimes just swung aside, with its bonds whole.", "atoms_as_element_x_y_z_spin": ["N 0.00 -1.10 1.25 0.82", "Si -1.64 -0.89 0.96 0.00", "Si 1.65 -0.89 0.96 0.00", "Si -2.17 0.67 -1.54 0.00", "Si 2.16 0.67 -1.54 0.00"]}, "spin_on_all_atoms_by_element": {"HSE06": {"N": 0.98, "O": 0.01, "Si": 0.01}, "DD-PBE0": {"N": 0.99, "O": 0.01, "Si": 0.01}, "r²SCAN": {"N": 0.99, "O": 0.01, "Si": 0.0}, "PBEsol": {"N": 0.96, "O": 0.03, "Si": 0.01}}, "isotopes": {"¹⁴N": {"I": "1", "γ/2π_MHz/T": 3.078, "Q_barn": 0.02044, "natural_abundance_percent": 99.632, "tests_on_radicals": {"with s-like spin": {"all_electron_a_in_HSE06_MHz": 127, "VASP's_error_percent": {"HSE06": 2, "r²SCAN": 13, "PBEsol": 5}}, "with pure p spin": {"all_electron_a_in_HSE06_MHz": 26.2, "VASP's_error_percent": {"HSE06": 6, "r²SCAN": 67, "PBEsol": 22}}, "VASP's_error_in_b_in_HSE06_percent": 3}}, "²⁹Si": {"I": "1/2", "γ/2π_MHz/T": -8.465, "natural_abundance_percent": 4.6832, "tests_on_radicals": {"with s-like spin": {"all_electron_a_in_HSE06_MHz": -416, "VASP's_error_percent": {"HSE06": 1, "r²SCAN": -5, "PBEsol": 2}}, "with pure p spin": {"all_electron_a_in_HSE06_MHz": -145, "VASP's_error_percent": {"HSE06": 3, "r²SCAN": -15, "PBEsol": 8}}, "VASP's_error_in_b_in_HSE06_percent": -1}}, "¹⁷O": {"I": "5/2", "γ/2π_MHz/T": -5.774, "Q_barn": -0.0256, "natural_abundance_percent": 0.038, "tests_on_radicals": {"with s-like spin": {"all_electron_a_in_HSE06_MHz": -275, "VASP's_error_percent": {"HSE06": 3, "r²SCAN": 15, "PBEsol": 6}}, "with pure p spin": {"all_electron_a_in_HSE06_MHz": -58.8, "VASP's_error_percent": {"HSE06": 5, "r²SCAN": 69, "PBEsol": 19}}, "VASP's_error_in_b_in_HSE06_percent": 2}}}, "about_the_shells": "No symmetry was imposed on the runs. The approximate point group has those of the crystal's operations that keep the nearby atoms within 0.07 Å (0.2 Å in a flexible network, if its bonds match), and the main spins and their couplings within 15%, in HSE06 or on a mesh if one was run. Spins and tensors are averaged over it, since the supercell and its k-point often have less symmetry than the defect. Where they split like nuclei by more than that, the group found is too low. A shell is the nuclei of one element that lie about as far from the defect's middle and whose principal values match within about 5% of the largest, by symmetry or by chance. Its values are their mean, and its place, neighbours and axis are those of one of them. Only the defect's own atoms, those with the most spin and the most strongly coupled are given, and none that lies nearly as close to the defect's image in the next cell. The values are for one frozen structure, whose spin can be gathered on fewer atoms than ESR finds. A real centre that hops or tunnels between like distortions shows their average, and one on another of the host's sites may differ.", "approximate_point_group": "Cs", "shells": [{"nucleus": "¹⁴N", "count": 1, "role": "the defect's own and the one with the most spin in HSE06", "place_Å": "0.00 -1.10 1.25", "neighbours": "2 Si at 1.68 Å", "spin_on_each_atom": {"HSE06": 0.817, "DD-PBE0": 0.838, "r²SCAN": 0.776, "PBEsol": 0.669}, "spin_in_its_sphere_in_HSE06": {"s": 0.02, "p": 0.517}, "isotropic_a_MHz": {"HSE06": 26.7, "DD-PBE0": 28.0, "r²SCAN": 48.1, "PBEsol": 18.4}, "core's_part_of_a_in_HSE06_MHz": -37.2, "axial_b_MHz": {"HSE06": 37.6, "DD-PBE0": 38.4, "r²SCAN": 36.3, "PBEsol": 30.5}, "principal_values_in_HSE06_MHz": [102, -11.6, -10.1], "axis_of_b_in_HSE06": "0.00 1.00 0.01", "quadrupole_coupling_eQVzz/h_MHz": {"HSE06": 5.45, "DD-PBE0": 5.6, "r²SCAN": 5.14, "PBEsol": 4.23}, "η_in_HSE06": 0.56}, {"nucleus": "²⁹Si", "count": 2, "place_Å": "1.65 -0.89 0.96", "from_the_nearest_atom_with_the_most_spin_Å": 1.68, "neighbours": "4 N at 1.68 to 1.75 Å", "spin_on_each_atom": {"HSE06": 0.001, "DD-PBE0": 0.001, "r²SCAN": -0.004, "PBEsol": 0.001}, "spin_in_its_sphere_in_HSE06": {"s": -0.004, "p": -0.009, "d": 0.007}, "isotropic_a_MHz": {"HSE06": 34.0, "DD-PBE0": 35.7, "r²SCAN": 35.2, "PBEsol": 26.2}, "axial_b_MHz": {"HSE06": -1.05, "DD-PBE0": -1.04, "r²SCAN": -0.88, "PBEsol": -1.08}, "principal_values_in_HSE06_MHz": [35.5, 34.7, 31.9], "axis_of_b_in_HSE06": "0.89 -0.39 -0.24"}, {"nucleus": "¹⁴N", "count": 2, "place_Å": "1.98 0.64 1.68", "from_the_nearest_atom_with_the_most_spin_Å": 2.67, "neighbours": "3 Si at 1.71 to 1.73 Å", "spin_on_each_atom": {"HSE06": 0.053, "DD-PBE0": 0.048, "r²SCAN": 0.063, "PBEsol": 0.079}, "spin_in_its_sphere_in_HSE06": {"s": 0.004, "p": 0.038}, "isotropic_a_MHz": {"HSE06": 8.8, "DD-PBE0": 8.98, "r²SCAN": 10.1, "PBEsol": 7.72}, "core's_part_of_a_in_HSE06_MHz": -2.81, "axial_b_MHz": {"HSE06": 3.07, "DD-PBE0": 2.84, "r²SCAN": 3.63, "PBEsol": 4.16}, "principal_values_in_HSE06_MHz": [14.9, 5.78, 5.67], "axis_of_b_in_HSE06": "0.93 0.17 0.34", "quadrupole_coupling_eQVzz/h_MHz": {"HSE06": -1.95, "DD-PBE0": -2.01, "r²SCAN": -1.76, "PBEsol": -1.58}, "η_in_HSE06": 0.03}, {"nucleus": "¹⁴N", "count": 2, "place_Å": "-2.53 -2.15 1.68", "from_the_nearest_atom_with_the_most_spin_Å": 2.78, "neighbours": "3 Si at 1.70 to 1.73 Å", "spin_on_each_atom": {"HSE06": 0.031, "DD-PBE0": 0.027, "r²SCAN": 0.041, "PBEsol": 0.057}, "spin_in_its_sphere_in_HSE06": {"s": 0.001, "p": 0.023}, "isotropic_a_MHz": {"HSE06": 1.56, "DD-PBE0": 1.72, "r²SCAN": 2.35, "PBEsol": 0.96}, "core's_part_of_a_in_HSE06_MHz": -1.8, "axial_b_MHz": {"HSE06": 1.97, "DD-PBE0": 1.78, "r²SCAN": 2.51, "PBEsol": 3.08}, "principal_values_in_HSE06_MHz": [5.49, -0.47, -0.34], "axis_of_b_in_HSE06": "0.99 -0.13 -0.03", "quadrupole_coupling_eQVzz/h_MHz": {"HSE06": -2.02, "DD-PBE0": -2.07, "r²SCAN": -1.84, "PBEsol": -1.67}, "η_in_HSE06": 0.01}, {"nucleus": "²⁹Si", "count": 2, "place_Å": "2.90 1.90 0.98", "from_the_nearest_atom_with_the_most_spin_Å": 4.18, "neighbours": "1 O at 1.61 Å and 3 N at 1.70 to 1.75 Å", "spin_on_each_atom": {"HSE06": 0.003, "DD-PBE0": 0.003, "r²SCAN": 0.003, "PBEsol": 0.004}, "spin_in_its_sphere_in_HSE06": {"p": 0.001, "d": 0.001}, "isotropic_a_MHz": {"HSE06": -3.59, "DD-PBE0": -3.42, "r²SCAN": -3.51, "PBEsol": -3.95}, "axial_b_MHz": {"HSE06": -0.62, "DD-PBE0": -0.6, "r²SCAN": -0.66, "PBEsol": -0.67}, "principal_values_in_HSE06_MHz": [-4.84, -3.07, -2.87], "axis_of_b_in_HSE06": "0.17 0.78 -0.61"}, {"nucleus": "¹⁷O", "count": 2, "place_Å": "4.46 1.54 1.15", "from_the_nearest_atom_with_the_most_spin_Å": 5.18, "neighbours": "2 Si at 1.61 to 1.63 Å", "spin_on_each_atom": {"HSE06": 0.002, "DD-PBE0": 0.002, "r²SCAN": 0.003, "PBEsol": 0.005}, "spin_in_its_sphere_in_HSE06": {"p": 0.002}, "isotropic_a_MHz": {"HSE06": -2.31, "DD-PBE0": -2.11, "r²SCAN": -3.06, "PBEsol": -3.44}, "core's_part_of_a_in_HSE06_MHz": 0.24, "axial_b_MHz": {"HSE06": -0.42, "DD-PBE0": -0.36, "r²SCAN": -0.56, "PBEsol": -0.78}, "principal_values_in_HSE06_MHz": [-3.14, -1.92, -1.87], "axis_of_b_in_HSE06": "0.76 0.46 -0.45", "quadrupole_coupling_eQVzz/h_MHz": {"HSE06": -5.25, "DD-PBE0": -5.29, "r²SCAN": -5.0, "PBEsol": -4.94}, "η_in_HSE06": 0.05}, {"nucleus": "²⁹Si", "count": 2, "place_Å": "1.57 0.77 3.36", "from_the_nearest_atom_with_the_most_spin_Å": 3.22, "neighbours": "1 O at 1.62 Å and 3 N at 1.72 to 1.73 Å", "spin_on_each_atom": {"HSE06": 0.0, "DD-PBE0": 0.0, "r²SCAN": 0.0, "PBEsol": 0.0}, "isotropic_a_MHz": {"HSE06": 1.58, "DD-PBE0": 1.52, "r²SCAN": 2.33, "PBEsol": 2.56}, "axial_b_MHz": {"HSE06": -0.37, "DD-PBE0": -0.38, "r²SCAN": -0.34, "PBEsol": -0.28}, "principal_values_in_HSE06_MHz": [2.06, 1.85, 0.85], "axis_of_b_in_HSE06": "0.58 0.50 0.64"}, {"nucleus": "²⁹Si", "count": 2, "place_Å": "2.89 -3.67 0.93", "from_the_nearest_atom_with_the_most_spin_Å": 3.88, "neighbours": "1 O at 1.62 Å and 3 N at 1.71 to 1.73 Å", "spin_on_each_atom": {"HSE06": 0.0, "DD-PBE0": 0.0, "r²SCAN": 0.0, "PBEsol": 0.001}, "isotropic_a_MHz": {"HSE06": 1.36, "DD-PBE0": 1.31, "r²SCAN": 1.88, "PBEsol": 1.83}, "axial_b_MHz": {"HSE06": -0.3, "DD-PBE0": -0.3, "r²SCAN": -0.31, "PBEsol": -0.3}, "principal_values_in_HSE06_MHz": [1.68, 1.64, 0.76], "axis_of_b_in_HSE06": "0.82 -0.56 -0.08"}], "agreement_between_methods": {"about": "Each is against HSE06. The overlap is 1 − Σ|s − s′|/Σ(|s| + |s′|) over all atoms, and is 1 where their spins are the same. The counts and the mean are over the shells above that have a principal value of 5 MHz or more in HSE06, and the mean is of the changes' sizes, in the principal value whose axis lies nearest to that of HSE06's largest.", "DD-PBE0": {"overlap_of_the_atoms'_spins": 0.98, "shells_with_the_same_sign_of_a": "4 of 4", "same_strongest_shell": true, "mean_change_in_the_largest_principal_value_percent": 3}, "r²SCAN": {"overlap_of_the_atoms'_spins": 0.95, "shells_with_the_same_sign_of_a": "4 of 4", "same_strongest_shell": true, "mean_change_in_the_largest_principal_value_percent": 18}, "PBEsol": {"overlap_of_the_atoms'_spins": 0.85, "shells_with_the_same_sign_of_a": "4 of 4", "same_strongest_shell": true, "mean_change_in_the_largest_principal_value_percent": 21}}, "host_crystal": {"space_group": "Cmc2_1", "primitive_cell_Å": ["0.0000 0.0000 4.8559", "4.4423 2.7505 0.0000", "-4.4423 2.7505 0.0000"], "supercell_matrix": [[-2, 2, 1], [-2, -2, -1], [0, -2, 1]], "nearest_image_Å": 13.5}, "run_times": ["a rough start in PBEsol or PBEsol+U, an HSE06 relaxation, and the couplings in HSE06 and then in the three other methods, in VASP (159 atoms): 6,218 s on 16 vCPUs (AMD EPYC)."]}